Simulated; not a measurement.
{"reaction": "[Co(H₂O)₆]²⁺ + CN⁻ ⇌ [Co(CN)(H₂O)₅]⁺ + H₂O", "what": "Binding of CN⁻, to give Co(II) with 1 × cyanide, at a net charge of +1", "ligand": {"name": "cyanide", "as_a_neutral_molecule": "HCN", "SMILES_without_its_movable_protons,_and_with_its_donors_numbered": "[C-:1]#[N:2]"}, "about": "An equilibrium in water at 25 °C and infinite dilution, of the sort that decides what wet etches, cleans and polishes dissolve and keep in solution. A complex here has one central atom, and is given in its lowest form found, with whatever number of bound waters that has. Ions and ligands are crossed to fill series, so many of these species would really precipitate, polymerise or react further, or form too slowly to be seen, and none of that is considered.", "series": ["Binding of CN⁻, to give M(II) with 1 × cyanide, at a net charge of +1", "Binding of L, with a charge of −1, to give Co(II) with 1 × L, at a net charge of +1", "Binding of CN⁻, to give Co(II) with n × cyanide, at a net charge of +2 − n"], "method": {"solvent": "There are two models of the water, both inside a continuum. The fuller one gives each solute 12 explicit outer waters, beyond any that are bound to its centre. The other has no outer waters. The continuum has no hydrogen bonds, and hydrates small or highly charged ions too weakly, so without outer waters a reaction that neutralises charge is often too favourable by many powers of ten.", "structures": "The learned potential OrbMol-v2, with a cheap continuum and corrections from DFT, searched the number of bound waters, the donors, the protons' places, the shape and the conformation. The lowest forms were then relaxed in B3LYP-D4 by PySCF, in C-PCM water with SMD's radii, with def2-SVP on H to F, def2-TZVP on heavier atoms (less the main groups' f functions), and diffuse functions on N, chalcogens and halogens. They were ranked by their free energy in ωB97M-V, the main method, less 8 kJ/mol for each bound water, which is our estimate of its gain from outer waters. The lowest was given outer waters, as were any close second and any likely form with one or two more bound waters, which may last only among outer ones. The lowest of those was then taken, by that method and the potential's vibrations, or by DFT's own where those were in doubt. It's used in every method. The model with no outer waters uses the form from which that cluster was begun, which needn't be its own lowest. Except under its clusters, a species is described below as it is with no outer waters.", "outer_waters": "The learned potential searched about 250 arrangements of the outer waters on that form, and B3LYP-D4 relaxed the whole of the likeliest cluster in which the solute keeps its protons and ligands. Its vibrations are from one-sided differences of DFT's forces, less the potential's estimate of their anharmonic error. A solute X has the chemical potential of X(H₂O)₁₂, less that of (H₂O)₁₂ at a twelfth of the liquid's concentration. One minimum so stands for the liquid's many arrangements. Bound waters may come off as it relaxes, which leaves more than 12 outer ones, and those further ones are subtracted at water's own chemical potential. The solute's conformation isn't searched again among the waters, so it may keep an inner hydrogen bond that they would really open. A free ligand, or an ion with only water's ligands, usually has the mean of two or three independent searches. Any CCSD(T) value with outer waters is ωB97M-V's, plus what CCSD(T) changes in the reaction without them, in which each proton is for this counted as H₃O⁺ less H₂O. There is none if a species has another form among the waters.", "free_energies": "All methods share the terms for nuclear motion: a rigid rotor with B3LYP-D4's unscaled harmonic vibrations, from differences of its forces, with Grimme's free-rotor entropy for modes under about 100 cm⁻¹. Small imaginary wavenumbers, which waters' nearly free turns often give, count as real. The terms include the spin's multiplicity and the symmetry number, which for a complex and its clusters is that of its donors on the nearest ideal polyhedron, halved if it's chiral and its ligand isn't. A linear complex has the whole molecule's, if that is larger. Other forms, conformers and orbital degeneracy aren't counted. Solutes are at 1 mol/L, and water is the pure liquid.", "energies": "Final energies are single points by PySCF, in the def2-TZVPD basis with density fitting, in SMD's continuum of water at 25 °C, with SMD18's radii for Br and I and at least 2 Å for each metal. Elements past Kr have def2's scalar-relativistic core potentials, and there is no other relativity, no spin–orbit coupling and no counterpoise correction. The second continuum is C-PCM, with 1.2 times the van der Waals radii (1.32 Å for H, and at least 2.4 Å for metals) and no surface tensions. The values in a vacuum are on the same structures. There most ions with two or more negative charges don't bind their last electrons, which only the basis holds in. Open shells are unrestricted. Several fillings of the centre's open shell were tried where its levels lie close.", "water": "With outer waters, a water molecule's chemical potential is the step from (H₂O)₁₂ to (H₂O)₁₃, by the means of about 16 searches of each. Without them, it's that of one molecule in the continuum, at 55.34 mol/L.", "properties": "Charges, spins and Wiberg's bond orders are of ωB97M-V's orbitals in SMD, in intrinsic atomic orbitals that are built on the free atoms' Hartree–Fock orbitals. The frontier levels are that calculation's too, where the lowest empty one is often a diffuse state, and the dipole is about the centre of mass.", "tests": "Of 464 species that were searched again with twice the starts, 13 came out over 14 kJ/mol lower with outer waters, which is 2.5 powers of ten in a constant, and 13 as much higher. The largest fall was 25 kJ/mol. Of 925 searches of outer waters on ions that had several, 1 ended over 25 kJ/mol above their middle one, or the lower of two. Such a stray is left out, but wouldn't be noticed in a complex with a ligand, which nearly always has only one. In 189 reactions with no outer waters, ωB97M-V/def2-QZVPPD was 2.9 kJ/mol from the main method on average (4.2% of their free energies' mean size). In 189 reactions with no outer waters, ωB97M-V by Psi4 was 0.9 kJ/mol from the main method on average (1.3% of their free energies' mean size).", "runs": "The runs below include those on rival forms, whose warnings needn't apply to the forms that are used."}, "results": [{"model": "with 12 outer waters", "equation": "[Co(H₂O)₆]²⁺ + CN⁻ ⇌ [Co(CN)(H₂O)₅]⁺ + H₂O", "known_error": "Against 553 binding constants that were measured, or follow from measured constants, ωB97M-V's values with 12 outer waters were 2.5 powers of ten off on average (50% of their mean size), with a mean error of +1.8. The other methods' average misses were: PBE0-D3(BJ) 3.3, r²SCAN-D4 2.9, CCSD(T) 2.5 (on 131). Between like-charged cases that differ only in the ion or the ligand, the 2741 changes were off by 67% of their measured mean size, and 92% of the 1754 of a power of ten or more had the right sign. Within one oxidation state, the 2708 changes were off by 67% of their measured mean size, and 92% of the 1736 of a power of ten or more had the right sign. The check of ωB97M-V, whose marks were 2 powers of ten, 50% and 85%, was missed. For the 270 with a ligand that we class, like this one, as binding by one donor, the mean error was +0.3, with a standard deviation of 1.9. For the 137 with this case's charges, the mean error was +1.3, with a standard deviation of 2.0. For the 52 with this ion, the mean error was +2.8, with a standard deviation of 2.4. For the 3 with this ligand, the mean error was +0.3.", "scatter": "Independent searches of one solute's outer waters scatter by about 6 kJ/mol, which here is a standard deviation of about 1.3 in the value.", "log₁₀ K of binding": {"ωB97M-V": 8.2, "PBE0-D3(BJ)": 9.2, "r²SCAN-D4": 10.0}, "agreement": "The 3 methods agree in sign, and span 1.8, or 22% of ωB97M-V's value. They share the structures and the model of the water, whose errors aren't in that spread."}, {"model": "with no outer waters", "equation": "[Co(H₂O)₆]²⁺ + CN⁻ ⇌ [Co(CN)(H₂O)₅]⁺ + H₂O", "known_error": "Against 553 binding constants that were measured, or follow from measured constants, ωB97M-V's values with no outer waters were 9.3 powers of ten off on average (185% of their mean size), with a mean error of +9.3. The other methods' average misses were: PBE0-D3(BJ) 10.0, r²SCAN-D4 10.1, LC-ωPBE-D3(BJ) 10.4, CCSD(T) 9.1 (on 188). Between like-charged cases that differ only in the ion or the ligand, the 2741 changes were off by 121% of their measured mean size, and 93% of the 1754 of a power of ten or more had the right sign. Within one oxidation state, the 2708 changes were off by 120% of their measured mean size, and 93% of the 1736 of a power of ten or more had the right sign. The check of ωB97M-V, whose marks were 2 powers of ten, 50% and 85%, was missed. For the 270 with a ligand that we class, like this one, as binding by one donor, the mean error was +6.9, with a standard deviation of 5.1. For the 137 with this case's charges, the mean error was +7.7, with a standard deviation of 4.2. For the 52 with this ion, the mean error was +7.8, with a standard deviation of 5.1. For the 3 with this ligand, the mean error was +0.2.", "log₁₀ K of binding": {"ωB97M-V": 10.2, "PBE0-D3(BJ)": 11.6, "r²SCAN-D4": 11.8, "LC-ωPBE-D3(BJ)": 12.0}, "agreement": "The 4 methods agree in sign, and span 1.8, or 18% of ωB97M-V's value. They share the structures and the model of the water, whose errors aren't in that spread.", "in_another_continuum": {"ωB97M-V in C-PCM": 10.6}}], "free_energy's_parts_kJ_per_mol": {"ωB97M-V energy in a vacuum": -846.0, "ωB97M-V SMD solvation": 783.4, "B3LYP-D4 nuclear motion, with spin and symmetry": 4.7, "total with no outer waters": -58.0, "ωB97M-V change to the model with outer waters": 11.0, "total with 12 outer waters": -47.0}, "species": [{"species": "[Co(H₂O)₆]²⁺", "spin": "quartet", "spins_tried": ["quartet"], "ωB97M-V_⟨S²⟩": 3.754, "coordination_number": 6, "shape": "octahedral", "bonds_to_the_centre": [{"donor": "H₂O", "B3LYP-D4_lengths_Å": [2.112, 2.113, 2.113, 2.126, 2.126, 2.126], "ωB97M-V_bond_orders": [0.16, 0.16, 0.16, 0.16, 0.16, 0.16]}], "ωB97M-V_charges_e": {"Co": 1.44, "H₂O, on average": 0.09}, "ωB97M-V_spin_on_the_centre": 2.8, "most_positive_proton": {"on": "O", "ωB97M-V_charge_e": 0.436, "B3LYP-D4_bond_length_Å": 0.971}, "ωB97M-V_levels_eV": {"highest filled": -10.672, "lowest empty": 0.311}, "ωB97M-V_dipole_D": 8.37, "ωB97M-V_SMD_solvation_energy_kJ_per_mol": -928.8, "B3LYP-D4_zero_point_energy_kJ_per_mol": 384.8, "B3LYP-D4_symmetric_stretch_of_the_bonds_to_the_centre_cm⁻¹": 346, "symmetry_number": 24, "searched": {"relaxations by the learned potential": 396, "constitutions ranked by DFT": 13, "forms that DFT began to relax": 12}, "other_forms": [{"form": "[Co(H₂O)₅]²⁺", "spin": "quartet", "shape": "trigonal bipyramidal", "donors": {"H₂O": 5}, "free_energy_above_it_with_no_outer_waters_kJ_per_mol": {"ωB97M-V": 27.5, "PBE0-D3(BJ)": 23.6, "r²SCAN-D4": 29.8, "LC-ωPBE-D3(BJ)": 21.7}}], "its_clusters_with_outer_waters": [{"hydrogen_bonds_given_to_the_outer_waters": 12, "hydrogen_bonds_taken_from_them": 6, "ωB97M-V_charge_on_them_e": 0.52, "B3LYP-D4_bonds_to_the_centre_Å": {"H₂O": [2.138, 2.142, 2.143, 2.153, 2.156, 2.156]}, "ωB97M-V_chemical_potential_less_that_with_no_outer_waters_kJ_per_mol": -12.3}, {"hydrogen_bonds_given_to_the_outer_waters": 12, "hydrogen_bonds_taken_from_them": 3, "ωB97M-V_charge_on_them_e": 0.63, "B3LYP-D4_bonds_to_the_centre_Å": {"H₂O": [2.072, 2.134, 2.137, 2.148, 2.15, 2.172]}, "ωB97M-V_chemical_potential_less_that_with_no_outer_waters_kJ_per_mol": -23.4}, {"hydrogen_bonds_given_to_the_outer_waters": 12, "hydrogen_bonds_taken_from_them": 4, "ωB97M-V_charge_on_them_e": 0.59, "B3LYP-D4_bonds_to_the_centre_Å": {"H₂O": [2.073, 2.13, 2.151, 2.156, 2.162, 2.167]}, "ωB97M-V_chemical_potential_less_that_with_no_outer_waters_kJ_per_mol": -14.9}]}, {"species": "CN⁻", "spin": "singlet", "ωB97M-V_most_negative_donor's_charge_e": -0.61, "ωB97M-V_levels_eV": {"highest filled": -9.935, "lowest empty": 2.224}, "ωB97M-V_dipole_D": 0.54, "ωB97M-V_SMD_solvation_energy_kJ_per_mol": -266.2, "B3LYP-D4_zero_point_energy_kJ_per_mol": 12.9, "symmetry_number": 1, "searched": {"relaxations by the learned potential": 88, "constitutions ranked by DFT": 1, "forms that DFT began to relax": 4}, "its_clusters_with_outer_waters": [{"hydrogen_bonds_given_to_the_outer_waters": 0, "hydrogen_bonds_taken_from_them": 3, "ωB97M-V_charge_on_them_e": -0.23, "ωB97M-V_chemical_potential_less_that_with_no_outer_waters_kJ_per_mol": -8.0}, {"hydrogen_bonds_given_to_the_outer_waters": 0, "hydrogen_bonds_taken_from_them": 3, "ωB97M-V_charge_on_them_e": -0.22, "ωB97M-V_chemical_potential_less_that_with_no_outer_waters_kJ_per_mol": -2.8}, {"hydrogen_bonds_given_to_the_outer_waters": 0, "hydrogen_bonds_taken_from_them": 5, "ωB97M-V_charge_on_them_e": -0.25, "ωB97M-V_chemical_potential_less_that_with_no_outer_waters_kJ_per_mol": -12.7}]}, {"species": "[Co(CN)(H₂O)₅]⁺", "spin": "quartet", "spins_tried": ["quartet"], "ωB97M-V_⟨S²⟩": 3.756, "coordination_number": 6, "shape": "octahedral", "opposite_each_other": ["C of CN and H₂O", "H₂O and H₂O", "H₂O and H₂O"], "bonds_to_the_centre": [{"donor": "C of CN", "B3LYP-D4_lengths_Å": [2.073], "ωB97M-V_bond_orders": [0.38]}, {"donor": "H₂O", "B3LYP-D4_lengths_Å": [2.142, 2.142, 2.162, 2.166, 2.168], "ωB97M-V_bond_orders": [0.15, 0.14, 0.14, 0.13, 0.14]}], "ωB97M-V_charges_e": {"Co": 1.39, "CN": -0.81, "H₂O, on average": 0.08}, "ωB97M-V_spin_on_the_centre": 2.79, "most_positive_proton": {"on": "O", "ωB97M-V_charge_e": 0.434, "B3LYP-D4_bond_length_Å": 0.971}, "ωB97M-V_levels_eV": {"highest filled": -10.033, "lowest empty": 0.514}, "ωB97M-V_dipole_D": 12.81, "ωB97M-V_SMD_solvation_energy_kJ_per_mol": -380.9, "B3LYP-D4_zero_point_energy_kJ_per_mol": 339.1, "symmetry_number": 4, "searched": {"relaxations by the learned potential": 132, "constitutions ranked by DFT": 19, "forms that DFT began to relax": 6}, "other_forms": [{"form": "[Co(CN)(H₂O)₄]⁺", "spin": "quartet", "shape": "trigonal bipyramidal", "donors": {"C of CN": 1, "H₂O": 4}, "free_energy_above_it_with_no_outer_waters_kJ_per_mol": {"ωB97M-V": 16.5, "PBE0-D3(BJ)": 11.6, "r²SCAN-D4": 15.4, "LC-ωPBE-D3(BJ)": 10.4}}], "B3LYP-D4_harmonic_wavenumbers_cm⁻¹": "51i 68 73 79 87 98 111 119 129 130 145 154 157 172 231 233 287 301 304 309 322 338 376 391 400 416 416 532 543 556 562 570 1571 1580 1581 1582 1586 2232 3751 3751 3751 3752 3756 3827 3828 3828 3829 3830", "B3LYP-D4_atoms_Å": "Co 0.000 0.000 0.000; C 1.643 -0.800 0.978; N 2.569 -1.257 1.529; O -0.052 1.892 1.003; O -1.716 0.808 -1.045; O -1.497 -0.855 1.272; O -0.219 -1.699 -1.319; O 1.284 0.949 -1.467; H 0.753 2.109 1.500; H -0.784 2.005 1.632; H -1.944 0.343 -1.866; H -1.635 1.742 -1.295; H -1.180 -1.171 2.133; H -2.256 -0.280 1.467; H -0.986 -2.259 -1.114; H 0.542 -2.301 -1.328; H 1.993 0.389 -1.822; H 0.818 1.298 -2.244", "its_clusters_with_outer_waters": [{"hydrogen_bonds_given_to_the_outer_waters": 10, "hydrogen_bonds_taken_from_them": 6, "ωB97M-V_charge_on_them_e": 0.38, "B3LYP-D4_bonds_to_the_centre_Å": {"C of CN": [2.094], "H₂O": [2.126, 2.167, 2.174, 2.175, 2.198]}, "ωB97M-V_chemical_potential_less_that_with_no_outer_waters_kJ_per_mol": -22.7}], "the_first_cluster's_B3LYP-D4_atoms_Å": "Co 0.000 0.000 0.000; C 1.601 -0.794 1.092; N 2.543 -1.135 1.698; O 0.101 1.866 1.113; O -1.647 0.927 -1.120; O -1.489 -0.732 1.395; O -0.285 -1.764 -1.239; O 1.348 0.776 -1.450; H 0.711 1.775 1.881; H -0.772 2.109 1.525; H -1.822 0.396 -1.932; H -1.435 1.834 -1.464; H -1.261 -0.463 2.321; H -2.371 -0.330 1.220; H -0.743 -2.460 -0.705; H 0.591 -2.152 -1.514; H 2.218 0.325 -1.551; H 0.989 0.914 -2.362; O 1.609 1.328 3.373; H 2.218 0.627 3.077; H 2.137 1.944 3.904; O 5.126 -0.963 0.554; H 4.309 -1.039 1.099; H 5.583 -0.178 0.896; O 3.727 -0.569 -1.755; H 4.317 -0.661 -0.963; H 4.302 -0.315 -2.493; O -1.662 -3.335 0.517; H -1.117 -3.959 1.019; H -1.651 -2.500 1.040; O 2.094 -2.764 -1.976; H 2.733 -2.010 -1.960; H 2.094 -3.079 -2.893; O -3.652 0.797 0.677; H -4.545 0.571 0.377; H -3.095 0.924 -0.130; O -0.949 3.299 -2.244; H -1.607 3.993 -2.396; H -0.273 3.682 -1.624; O 0.189 1.322 -3.879; H -0.492 0.617 -3.866; H -0.256 2.097 -3.475; O -0.901 0.274 3.860; H 0.024 0.612 3.849; H -1.004 -0.215 4.690; O -2.209 2.362 2.475; H -2.872 1.898 1.921; H -1.927 1.690 3.129; O -1.651 -0.725 -3.320; H -1.189 -1.312 -2.671; H -2.380 -1.239 -3.697; O 0.872 4.045 -0.390; H 0.667 3.265 0.182; H 1.771 3.887 -0.716"}], "run_times": ["a search by a learned potential (OrbMol-v2, with a cheap continuum), with single points by B3LYP-D4 in C-PCM water in PySCF, 4 runs (2 to 22 atoms): 18 to 286 s each on 8 vCPUs (AMD EPYC).", "relaxation of the likeliest forms by B3LYP-D4 in C-PCM water, in PySCF, 3 runs (18 to 22 atoms): 819 to 1,046 s each on 8 vCPUs (AMD EPYC, Intel Xeon).", "a search by a learned potential (OrbMol-v2, with a cheap continuum), with single points and forces by B3LYP-D4 in C-PCM water in PySCF, 2 runs (18 to 22 atoms): 264 to 494 s each on 8 vCPUs (AMD EPYC, Intel Xeon).", "relaxation of the likeliest forms by B3LYP-D4 in C-PCM water, in PySCF, 2 runs (2 to 3 atoms): 17 to 29 s each on 4 vCPUs (AMD EPYC).", "vibrations by B3LYP-D4 in C-PCM water, in PySCF, 2 runs (2 to 3 atoms): 5 to 7 s each on 4 vCPUs (AMD EPYC).", "def2-TZVPD single points in PySCF, in four functionals in SMD water, and in ωB97M-V also in C-PCM and a vacuum, 9 runs (2 to 19 atoms): 11 to 661 s each on 4 vCPUs (AMD EPYC, Intel Xeon).", "vibrations by B3LYP-D4 in C-PCM water, in PySCF, 4 runs (15 to 19 atoms): 251 to 411 s each on 16 vCPUs (AMD EPYC, Intel Xeon).", "a search of outer waters by a learned potential (OrbMol-v2, with a cheap continuum), 7 runs (38 to 55 atoms): 283 to 971 s each on 32 vCPUs (AMD EPYC, Intel Xeon).", "relaxation with outer waters by B3LYP-D4 in C-PCM water, in PySCF, 7 runs (38 to 55 atoms): 224 to 1,806 s each on 16 vCPUs (AMD EPYC, Intel Xeon).", "vibrations with outer waters by B3LYP-D4 in C-PCM water, in PySCF, 15 runs (38 to 55 atoms): 590 to 3,903 s each on 32 vCPUs (AMD EPYC, Intel Xeon).", "def2-TZVPD single points in PySCF, in three functionals in SMD water, 4 runs (54 to 55 atoms): 1,337 to 1,709 s each on 16 vCPUs (AMD EPYC).", "def2-TZVPD single points in PySCF, in three functionals in SMD water, 3 runs (38 atoms): 683 to 754 s each on 8 vCPUs (AMD EPYC)."]}